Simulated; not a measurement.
{"formula": "TlCrPa2O8", "space_group": "Cmmm", "property": "magnetic ordering temperature, exchange couplings and magnons", "method": {"name": "r²SCAN fit to collinear orders' energies, with a classical Monte Carlo", "program": "The DFT code and UppASD 6.0.2", "known_error": "On insulators in our tests, it came within a quarter of the measured ordering temperature for 8 of 17, and was mostly too high."}, "notes": ["These values belong to the calculated collinear order, which may well not be the real one, and another order would have others.", "The couplings are from the energies of collinear orders, with the relaxed crystal held. 10 runs were made, in cells of up to 24 atoms. The k-meshes have 32 to 36 points.", "The Curie–Weiss temperature is much rougher than an ordering temperature, and can have the wrong sign where couplings compete.", "With the same couplings, quantum spins S would have mean-field and Curie–Weiss temperatures (S + 1)/S times as large as these classical ones.", "For Cr, Mn, Fe and Ni, r²SCAN's couplings are about 1.2 to 2.2 times too strong (judging by Alaei et al., arXiv:2504.15764). Classical spins order too low, which partly hides that in the temperature.", "The values leave out spin–orbit coupling.", "The remaining notes are on the crystal's structure and ground state.", "Few compounds of Pa have been made, so a missing competing phase is likelier than usual.", "r²SCAN can choose the wrong magnetic order, or give one to a crystal that really has none."], "caution": "Some of these results are doubtful; see the notes after them.", "values": {"neel_temperature_K": null}, "structure": {"cell": {"a": 6.813, "b": 6.791, "c": 7.105}, "sites": [["Tl", "2a", 0, 0, 0], ["Cr", "2d", 0, 0, 0.5], ["Pa", "4l", 0, 0.5, 0.2589], ["O", "4i", 0, 0.3127, 0], ["O", "4j", 0, 0.2972, 0.5], ["O", "8o", 0.1911, 0, 0.2798]], "relaxed_in": "r²SCAN", "starting_structure": "a calculated one from the Alexandria database"}, "ground_state": {"method": "r²SCAN", "program": "dft", "energy_above_hull_meV_per_atom": 144, "magnetic_order": "antiferromagnetic"}, "notes_on_the_results": {"notes": ["The fit is too poor for any of the figures below to be given as a value. Such a misfit comes from couplings of more than two spins, from orbitals that are filled differently in different orders, or from longer couplings than could be fitted.", "They are fitted to E = −Σ J e·e over pairs of unit vectors, so a positive J favours parallel spins. There are 4 couplings, out to 8.6 Å, which take in those of longer bonds. Of the couplings, 1 is too small to tell from none, and taken as none. The fit has no separate term for one bond within that reach, at 6.81 Å, so its coupling is either missing or taken in by others. The fit misses the energies by 0.13 meV per spin, where those energies span 1.5 meV per spin. The spins are Cr 3.0 μB, by the orders' net moments.", "The chief couplings in meV, each with the first atom's number of such neighbours and how their spins lie: Cr–Cr −0.23 (4 at 4.81 Å, opposed), −0.21 (2 at 6.79 Å, parallel), −0.23 (2 at 7.10 Å, opposed).", "All of one atom's couplings add up to: Cr +0.96 meV. In such a sum each counts as positive where it favours this order. In the model, parallel spins lie 1.4 meV per spin above this order, with the structure held.", "Cooled in UppASD, the model ends in a spiral or canted state, 0.09 meV per spin below this order. That gain is 15.0% of the cooled state's energy. In that state the Cr–Cr pairs at 4.81 Å that are opposed in this order have a mean cosine of −0.56, and the Cr–Cr pairs at 6.79 Å that are parallel in this order have a mean cosine of −0.38. The gain is under twice what the fit misses its own energies by, so it doesn't show which state is really lower.", "In a classical Monte Carlo (UppASD) the cooled state orders at 2.5 K, against 4.4 K in mean field. That state isn't the collinear order that was calculated. The Curie–Weiss temperature is −7.0 K for these classical spins.", "The remaining notes are on the crystal's structure and ground state.", "Without a U, the gap in r²SCAN of a compound with moments on an open d shell can be several times too narrow."]}, "run_times": {"this_property": ["r²SCAN single point, 8 runs (24 atoms, spin-polarised): from 28 s to 49 s (both of those: 32 k-points) on 4 vCPUs (Intel Xeon), summing to 5.3 min.", "r²SCAN single point, 2 runs (24 atoms, 36 k-points, spin-polarised): 7 to 19 s each on 16 vCPUs.", "UppASD, classical Heisenberg Monte Carlo temperature scan with the model's ground state (2 spins and 8 couplings per cell, supercells of some thousands of spins): 34 s on 16 vCPUs (AMD EPYC).", "Together these used 37 vCPU-minutes."]}}